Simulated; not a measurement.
{"formula": "Ba6Ag5Au", "space_group": "Cmmm", "property": "relaxed structure and formation energy", "method": {"name": "r²SCAN", "program": "dft", "known_error": "On alloys and other crystals with few anions or none in our tests, it missed measured formation enthalpies by 0.05 eV per atom and volumes by 1.5% on average. Its competing phases and elements may have used any of our builds. Put on one zero, their energies agreed within 0.13 meV per atom in nine of ten, but about one magnetic run in fifty ended in another state."}, "notes": ["A learned potential took the relaxation's first steps, and DFT finished it. No distortion of lower symmetry was looked for, except any that an order of spins or orbitals brings, so the crystal may be unstable against one.", "The values with spin–orbit coupling rest on a further run, with no atom moved. All the others leave it out.", "The hull is built from a list of measured and predicted phases of these elements, in the same method. Most of those were relaxed by a learned potential and then loosely by DFT, which in a few left the potential's cell as it was.", "In our tests the cohesive energies of 22 transition metals missed by 0.4 eV per atom on average, and a compound carries its elements' errors in proportion.", "The states at the Fermi level are averaged over about 0.1 eV.", "A label such as Ba1 counts that element's sites, in the structure's order.", "The formation energy is relative to bcc Ba, fcc Ag and fcc Au.", "Our list of phases has no other structure of this formula, so none was compared."], "values": {"formation_energy_eV_per_atom": -0.317, "energy_above_hull_meV_per_atom": 37, "cohesive_energy_eV_per_atom": 2.82, "band_gap_eV": 0.0, "states_at_fermi_level_per_eV_per_atom": 0.93, "unenhanced_sommerfeld_coefficient_mJ_per_K2_per_mol_of_atoms": 2.2, "density_g_per_cm3": 6.44, "volume_Å3_per_atom": 33.53, "magnetic_order": "none", "formation_energy_with_spin_orbit_eV_per_atom": -0.316, "band_gap_with_spin_orbit_eV": 0.0, "states_at_fermi_level_with_spin_orbit_per_eV_per_atom": 0.9, "dimensions_of_bonding": 3, "is_polar": false, "nearest_neighbours_Å": {"Ba–Au": 3.47, "Ba–Ag": 3.49}, "neighbours": {"Ba1": "2 Au at 3.48 Å, 6 Ag (4 at 3.55 and 2 at 3.56 Å) and 6 Ba (1 at 3.95, 4 at 4.03 and 1 at 4.17 Å)", "Ba2": "1 Au at 3.47 Å, 7 Ag at 3.49 to 3.58 Å and 6 Ba (3 at 4.03, 1 at 4.09 and 2 at 4.14 Å)", "Ag1": "8 Ba (4 at 3.49 and 4 at 3.55 Å)", "Ag2": "8 Ba (4 at 3.52, 2 at 3.55 and 2 at 3.58 Å)", "Ag3": "8 Ba (2 at 3.49, 4 at 3.51 and 2 at 3.56 Å)", "Au": "8 Ba (4 at 3.47 and 4 at 3.48 Å) [cube]"}, "shortest_distances_of_other_pairs_Å": {"Ag–Ag": 3.95}, "lowest_mixture_of_other_formulas": [{"formula": "Ba4Ag3Au", "space_group": "Pm", "share_of_atoms": 0.667, "formation_energy_eV_per_atom": -0.398, "structure_is_from": "OQMD"}, {"formula": "BaAg", "space_group": "Pnma", "share_of_atoms": 0.333, "formation_energy_eV_per_atom": -0.267, "structure_is_from": "the Materials Project"}], "energy_above_that_mixture_meV_per_atom": 37}, "structure": {"cell": {"a": 5.739, "b": 17.273, "c": 8.118}, "sites": [["Ba", "4k", 0, 0, 0.2566], ["Ba", "8n", 0, 0.3363, 0.2518], ["Ag", "2b", 0.5, 0, 0], ["Ag", "4i", 0, 0.1664, 0], ["Ag", "4j", 0, 0.1716, 0.5], ["Au", "2c", 0.5, 0, 0.5]], "relaxed_in": "r²SCAN", "before_relaxation": {"source": "a calculated one from the Alexandria database", "space_group": "Cmmm", "cell": {"a": 5.796, "b": 17.364, "c": 8.272}, "sites": [["Ba", "4k", 0, 0, 0.2559], ["Ba", "8n", 0, 0.3362, 0.2523], ["Ag", "2b", 0.5, 0, 0], ["Ag", "4i", 0, 0.1669, 0], ["Ag", "4j", 0, 0.1709, 0.5], ["Au", "2c", 0.5, 0, 0.5]]}}, "notes_on_the_results": {"notes": ["No lower state came from starting with parallel or opposed spins."]}, "run_times": {"relaxation_and_ground_state": ["The learned potential PET-MAD, first guess at the structure, which DFT may not use (12 atoms): 10 s on 4 vCPUs (Intel Xeon).", "r²SCAN single point, 10 runs (12 atoms): from 14 s (72 k-points, light settings) to 53 s (72 k-points, spin-polarised, light settings) on 4 vCPUs (AMD EPYC), summing to 5.9 min.", "r²SCAN single point (12 atoms, 216 k-points): 13 s on 16 vCPUs (AMD EPYC).", "r²SCAN relaxation (12 atoms, 120 k-points, 4 steps): 16 s on 16 vCPUs (AMD EPYC).", "r²SCAN single point with band energies (12 atoms, 144 k-points, bands at 118 k-points): 18 s on 16 vCPUs (AMD EPYC).", "r²SCAN single point with density of states (12 atoms, 48 k-points, 384-point k-mesh for the density of states): 15 s on 16 vCPUs (AMD EPYC).", "r²SCAN+SOC single point with density of states (12 atoms, 48 k-points, 384-point k-mesh for the density of states): 49 s on 16 vCPUs (AMD EPYC).", "Together these used 54 vCPU-minutes."]}}